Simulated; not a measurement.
{"formula": "BiScSe3", "space_group": "R3m", "property": "electric field gradients and quadrupole couplings", "method": {"name": "r²SCAN+rVV10", "program": "dft", "known_error": "In our tests on 74 crystals, 83 quadrupole couplings of various elements lay typically 10% from the measured ones, and within 25% four times in five, though small ones can be far off."}, "notes": ["The gradients are for atoms at rest. Vzz is the tensor's principal value of largest size. A coupling is the size of eQVzz/h, for the isotope's tabulated quadrupole moment Q (Stone, IAEA, INDC(NDS)-0833, 2021, and for Bi arXiv:2503.19488). A site's number counts its element's sites in the structure's order. The gradients are calculated with harder PAW data than usual, which can change the gradients at elements other than Bi by about a tenth.", "Spin–orbit coupling is left out, which can move the gradients at and beside Bi. In our tests it moved some heavy elements' by next to nothing, and Bi's in Bi₂Se₃ by over half.", "The remaining notes are on the crystal's structure and ground state.", "Without spin–orbit coupling, the gap in r²SCAN+rVV10 of a compound of Pb, Bi or Po can be far wider than the real one, as it is in PbTe and Bi₂Te₃.", "With spin–orbit coupling a gap in r²SCAN+rVV10 is usually too narrow, so it needn't be nearer the real one than the gap without."], "values": {"sites": {"Sc": {"Vzz_1e21_V_per_m2": 1.11, "asymmetry": 0.0, "isotope": "45Sc", "quadrupole_coupling_size_MHz": 5.91, "highest_NQR_line_MHz": 1.27}, "Bi": {"Vzz_1e21_V_per_m2": 0.178, "asymmetry": 0.0, "Vzz_axis": "along c", "isotope": "209Bi", "quadrupole_coupling_size_MHz": 1.82, "highest_NQR_line_MHz": 0.303}, "Se1": {"Vzz_1e21_V_per_m2": 0.71, "asymmetry": 0.0}, "Se2": {"Vzz_1e21_V_per_m2": 6.46, "asymmetry": 0.0}, "Se3": {"Vzz_1e21_V_per_m2": -0.37, "asymmetry": 0.0}}}, "structure": {"cell": {"a": 3.987, "c": 28.801}, "sites": [["Sc", "3a", 0, 0, 0], ["Bi", "3a", 0, 0, 0.2025], ["Se", "3a", 0, 0, 0.3784], ["Se", "3a", 0, 0, 0.6088], ["Se", "3a", 0, 0, 0.8137]], "relaxed_in": "r²SCAN+rVV10", "starting_structure": "a guess, made by putting other elements into a structure that a learned potential had relaxed, and scaling its cell"}, "ground_state": {"method": "r²SCAN+rVV10", "program": "dft", "energy_above_hull_meV_per_atom": 42, "magnetic_order": "none"}, "notes_on_the_results": {"notes": ["By Löwdin's projections, Bi's p orbital along the axis of Vzz holds 0.78 electrons, and the two across it 0.79 each on average. These counts move charge from anions to cations, so they compare only between sites with like neighbours, and to about 0.03 electron. In our tests an imbalance of under 0.2 electron followed the gradient poorly."]}, "run_times": {"this_property": ["r²SCAN+rVV10 single point with electric field gradients (5 atoms, 392 k-points, 800 eV cutoff): 31 s on 4 vCPUs (AMD EPYC).", "r²SCAN+rVV10 single point (5 atoms, 392 k-points): 14 s on 4 vCPUs (AMD EPYC).", "Together these used 3.0 vCPU-minutes."]}}